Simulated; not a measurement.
{"formula": "Ti2Fe2RuIrAl2", "space_group": "P-4m2", "property": "relaxed structure and formation energy", "method": {"name": "r²SCAN", "program": "dft", "known_error": "On magnetic metals in our tests, it missed measured formation enthalpies by 0.08 eV per atom and volumes by 2% on average. Its competing phases and elements may have used any of our builds. Put on one zero, their energies agreed within 0.13 meV per atom in nine of ten, but about one magnetic run in fifty ended in another state."}, "notes": ["A learned potential took the relaxation's first steps, and DFT finished it. No distortion of lower symmetry was looked for, except any that an order of spins or orbitals brings, so the crystal may be unstable against one.", "The values with spin–orbit coupling rest on a further run, with no atom moved and the spins started along c. All the others leave it out.", "The hull is built from a list of measured and predicted phases of these elements, in the same method. Most of those were relaxed by a learned potential and then loosely by DFT, which in a few left the potential's cell as it was.", "In our tests the cohesive energies of 22 transition metals missed by 0.4 eV per atom on average, and a compound carries its elements' errors in proportion.", "The states at the Fermi level are averaged over about 0.1 eV.", "A label such as Fe1 counts that element's sites, in the structure's order.", "Our list of phases has no other structure of this formula, so none was compared.", "r²SCAN puts the magnetic metals Cr, Fe and Co too low in energy beside many of their compounds, so one that has been made can seem unstable, most of all where that element is among its competing phases. In our tests, the formation energies of CoSb, Co₂P, Zr₂Co, HfCo₂, FeGe, FeSi and Cr₃Si lay about 0.1 to 0.2 eV per atom above measured ones, but those of Pt's alloys with Cr or Fe (CrPt₃, FePt, FePt₃ and Fe₃Pt) lay about as far below.", "r²SCAN can give a metal moments that are too large, or that the real one lacks, and can choose the wrong order."], "caution": "Some of these results are doubtful; see the notes after them.", "structure": {"cell": {"a": 4.216, "c": 5.952}, "sites": [["Ti", "2g", 0, 0.5, 0.2416], ["Fe", "1a", 0, 0, 0], ["Fe", "1c", 0.5, 0.5, 0.5], ["Ru", "1b", 0.5, 0.5, 0], ["Ir", "1d", 0, 0, 0.5], ["Al", "2g", 0, 0.5, 0.7537]], "relaxed_in": "r²SCAN", "before_relaxation": {"source": "a calculated one from the Open Quantum Materials Database", "space_group": "P-4m2", "cell": {"a": 4.221, "c": 5.968}, "sites": [["Ti", "2g", 0, 0.5, 0.2447], ["Fe", "1a", 0, 0, 0], ["Fe", "1c", 0.5, 0.5, 0.5], ["Ru", "1b", 0.5, 0.5, 0], ["Ir", "1d", 0, 0, 0.5], ["Al", "2g", 0, 0.5, 0.752]]}}, "values": {"formation_energy_eV_per_atom": -0.663, "energy_above_hull_meV_per_atom": 37, "cohesive_energy_eV_per_atom": 5.58, "band_gap_eV": 0.0, "states_at_fermi_level_per_eV_per_atom": 0.35, "unenhanced_sommerfeld_coefficient_mJ_per_K2_per_mol_of_atoms": 0.83, "density_g_per_cm3": 8.71, "volume_Å3_per_atom": 13.22, "magnetic_order": "ferrimagnetic", "kind_of_order_is_decided_in_this_method": true, "net_moment_μB_per_formula_unit": 0.67, "formation_energy_with_spin_orbit_eV_per_atom": -0.66, "band_gap_with_spin_orbit_eV": 0.0, "states_at_fermi_level_with_spin_orbit_per_eV_per_atom": 0.35, "dimensions_of_bonding": 3, "is_polar": false, "nearest_neighbours_Å": {"Ti–Fe": 2.55, "Ti–Ru": 2.55, "Fe–Al": 2.57, "Ir–Al": 2.59}, "neighbours": {"Ti": "4 Fe (2 at 2.55 and 2 at 2.61 Å), 2 Ru at 2.55 Å, 2 Ir at 2.61 Å and 6 Al (1 at 2.90, 4 at 2.98 and 1 at 3.05 Å)", "Fe1": "4 Ti at 2.55 Å, 4 Al at 2.57 Å, 2 Ir at 2.98 Å and 4 Ru at 2.98 Å", "Fe2": "4 Al at 2.59 Å, 4 Ti at 2.61 Å, 2 Ru at 2.98 Å and 4 Ir at 2.98 Å", "Ru": "4 Ti at 2.55 Å, 4 Al at 2.57 Å and 6 Fe at 2.98 Å", "Ir": "4 Al at 2.59 Å, 4 Ti at 2.61 Å and 6 Fe at 2.98 Å", "Al": "4 Fe (2 at 2.57 and 2 at 2.59 Å), 2 Ru at 2.57 Å, 2 Ir at 2.59 Å and 6 Ti (1 at 2.90, 4 at 2.98 and 1 at 3.05 Å)"}, "lowest_mixture_of_other_formulas": [{"formula": "TiRuIrAl", "space_group": "F-43m", "share_of_atoms": 0.422, "formation_energy_eV_per_atom": -1.089, "structure_is_from": "Alexandria"}, {"formula": "Ti2Fe3Al", "space_group": "P6_3/mmc", "share_of_atoms": 0.338, "formation_energy_eV_per_atom": -0.31, "structure_is_by_analogy": true}, {"formula": "Fe3Al", "space_group": "R-3m", "share_of_atoms": 0.108, "formation_energy_eV_per_atom": -0.188, "structure_is_from": "our own calculations"}, {"formula": "Ti8Ir7Al15", "space_group": "Imm2", "share_of_atoms": 0.083, "formation_energy_eV_per_atom": -0.896, "structure_is_by_analogy": true}, {"formula": "TiRu2Al2", "space_group": "I4/mmm", "share_of_atoms": 0.049, "formation_energy_eV_per_atom": -0.831, "structure_is_from": "our own calculations"}], "energy_above_that_mixture_meV_per_atom": 37}, "notes_on_the_results": {"notes": ["The formation energy is relative to ω-Ti (lower in r²SCAN than its usual form), ferromagnetic bcc Fe, hcp Ru, fcc Ir and fcc Al.", "In its magnetic order, a distortion strains the crystal by up to 0.3% and shifts atoms by up to 0.04 Å, which is averaged out in the structure that is given."]}, "run_times": {"relaxation_and_ground_state": ["The learned potential PET-OMat, first guess at the structure, which DFT may not use (8 atoms): 8 s on 4 vCPUs (AMD EPYC).", "r²SCAN single point, 7 runs (8 atoms): from 12 s (96 k-points, spin-polarised) to 46 s (768 k-points, spin-polarised) on 4 vCPUs (AMD EPYC), summing to 3.0 min.", "r²SCAN single point, 14 runs (spin-polarised): from 21 s (16 atoms, 200 k-points, light settings) to 2.1 min (32 atoms, 128 k-points, light settings) on 16 vCPUs (AMD EPYC), summing to 15 min.", "r²SCAN relaxation, 11 runs (spin-polarised): from 13 s (8 atoms, 392 k-points, 5 steps) to 4.7 min (32 atoms, 5×5×5 k-mesh, 6 steps) on 16 vCPUs (AMD EPYC), summing to 13 min.", "r²SCAN single point, 5 runs (8 atoms, spin-polarised, light settings): from 68 s (512 k-points) to 6.0 min (400 k-points) on 4 vCPUs (AMD EPYC), summing to 12 min.", "r²SCAN single point (16 atoms, 250 k-points, spin-polarised, light settings): 59 s on 16 vCPUs (AMD EPYC).", "r²SCAN single point with band energies (16 atoms, 420 k-points, bands at 204 k-points, spin-polarised): 70 s on 16 vCPUs (AMD EPYC).", "r²SCAN single point with density of states (16 atoms, 108 k-points, 864-point k-mesh for the density of states, spin-polarised): 37 s on 16 vCPUs (AMD EPYC).", "r²SCAN+SOC single point with density of states (16 atoms, 108 k-points, 864-point k-mesh for the density of states): 2.1 min on 16 vCPUs (AMD EPYC).", "Together these used 9.7 vCPU-hours."]}}